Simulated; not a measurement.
{"formula": "AlP", "space_group": "F-43m", "property": "core-level binding energy in X-ray photoemission", "of": {"line": "P 2p3/2"}, "method": {"name": "HSE06 without the valence electrons' spin–orbit coupling, with a core electron taken out of one atom in a supercell of 32 atoms, and the valence electrons relaxed (ΔSCF)", "program": "dft", "known_error": "In our tests without moments, this calculation in HSE06 missed 25 measured lines of B to Ti by 0.45 eV on average, mostly on the low side."}, "notes": ["The hole leaves the supercell charged. The DFT code adds 0.33 eV for its periodic images, with the electrons' permittivity of 7.3 that it gives in r²SCAN.", "Counted from the valence band's top, an energy tells as much of that top as of the atom's charge, and a spectrum that is counted from the Fermi level would lie higher.", "The energies are the calculation's own, with no measured line to set their scale. In the supercell, the DFT code's search for a lower state of the electrons was off. Satellites, vibrations and surfaces are left out.", "The remaining notes are on the crystal's structure and ground state.", "The gap in r²SCAN is typically 20 to 30% too narrow, by our tests."], "structure": {"cell": {"a": 5.479}, "sites": [["Al", "4a", 0, 0, 0], ["P", "4c", 0.25, 0.25, 0.25]], "relaxed_in": "r²SCAN", "starting_structure": "a measured one from the Crystallography Open Database"}, "values": {"binding_energy_from_the_valence_band_top_eV": 127.3, "counted_from": "the valence band's top"}, "ground_state": {"method": "r²SCAN", "program": "dft", "energy_above_hull_meV_per_atom": 0, "magnetic_order": "none"}, "notes_on_the_results": {"notes": ["The same calculation in plain r²SCAN gives 129.38 eV. Part of that difference is the core's own, and alike in all of the element's crystals."]}, "run_times": {"this_property": ["HSE06 single point (2 atoms, 432 k-points): 7 s on 16 vCPUs (AMD EPYC).", "r²SCAN DFPT permittivity and Born charges with their ground state (2 atoms, 432 k-points, 432-point k-mesh for the density and further k-points of its own for the field's response): 4 s on 4 vCPUs (AMD EPYC).", "pydefect, image-charge correction: 2 s on 4 vCPUs (AMD EPYC).", "HSE06 ΔSCF core-level binding energy from a ground state and a spin-polarised core-hole run (32 atoms, 3×3×3 k-mesh): 2.4 min on 16 vCPUs (AMD EPYC).", "r²SCAN single point (2 atoms, 432 k-points): 3 s on 4 vCPUs (AMD EPYC).", "r²SCAN ΔSCF core-level binding energy from a ground state and a spin-polarised core-hole run (32 atoms, 3×3×3 k-mesh): 21 s on 16 vCPUs (AMD EPYC).", "Together these used 47 vCPU-minutes."]}}